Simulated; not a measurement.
{"formula": "CoI2", "space_group": "P-3m1", "property": "the paramagnet's gap, local moments and mass enhancement, from its d electrons' repulsion", "method": {"name": "DFT+DMFT, starting from the crystal as relaxed in r²SCAN+U+rVV10 (U = 2.3 eV on Co)", "program": "w2dynamics 1.1.5; Quantum ESPRESSO 7.5; TRIQS 4.0.2", "settings": {"double_counting": "following", "bands": "pbesol", "kelvin": 600, "anion_u": true}, "run_in": "PBEsol+DMFT at 600 K", "in_general": "Dynamical mean-field theory solves open d shells' density–density repulsion by quantum Monte Carlo, without magnetic order, spin–orbit coupling or correlations between atoms. It starts from DFT, with a fixed U lowering anions' p levels. U is from linear response (±0.5 eV), and J 70% of the atom's. Gaps are mostly within 1 eV of measurement (Fe₂O₃'s is nearly doubled), γ within about threefold. Some Mott insulators stay metallic. This calculation starts from PBEsol's bands. In our tests its gaps on r²SCAN's and PBEsol's bands differed by up to about 0.8 eV, either way. On r²SCAN's its γ was lower in 9 of 10 metals, typically by 15%, and so further below measurement in 8. On r²SCAN's bands over a third of the high-spin oxides of Mn, Fe and Co didn't settle, and so got no values. On PBEsol's, the fluoride MnF₂'s gap is 2 to 4 eV too narrow. Quantum ESPRESSO gives the bands and U. TRIQS gives the orbitals and lattice sums, and w2dynamics the Monte Carlo, which TRIQS repeats. Our own scripts run the loop, fit the self-energy, and derive gaps, masses and γ."}, "values": {"paramagnet's_state_by_DMFT_(insulator_semimetal_bad_metal_damped_metal_or_Fermi_liquid)": null, "paramagnet's_gap_by_DMFT_in_eV": null, "magnetic_ions'_share_of_the_states_at_the_poorer_edge_of_the_gap_by_DMFT_taken_as_0_if_there_is_no_gap_or_a_wide_band_sets_it_in_%": null, "mass_enhancement_by_DMFT": null, "electronic_heat_capacity_coefficient_γ_by_DMFT_per_formula_unit_in_mJ/(mol_K²)": null, "paramagnet's_largest_lasting_local_moment_along_one_axis_by_DMFT_in_μB": null, "largest_instantaneous_local_moment_along_one_axis_by_DMFT_in_μB": null}, "structure": {"cell": {"a": 4.039, "c": 6.642}, "sites": [["Co", "1a", 0, 0, 0], ["I", "2d", "1/3", "2/3", 0.2357]], "relaxed_in": "r²SCAN+U+rVV10 (U = 2.3 eV on Co)", "starting_structure": "a calculated one from the Materials Project"}, "notes_on_the_results": {"notes": ["DFT+DMFT of the paramagnet at 600 K, by w2dynamics and TRIQS on Quantum ESPRESSO's PBEsol bands without spin. The p levels are lowered by a fixed U, from linear response in other compounds: 3 eV on I. The d shells have U from linear response and J at 70% of the free atom's: 6.9 and 0.88 eV for Co. A first loop didn't settle, and this is a second with other random numbers.", "The loop did not settle: its occupations or self-energy were still changing after 48 iterations. The gap is wide, so that is a failure of the sampling, and no sign of a nearby Mott transition. The state and numbers below are only those of its last iterations, and don't count as results.", "The paramagnet is an insulator, with a gap of 2.9 eV, where the bands have none. In their nearest 0.5 eV, the main bodies of states are 58% Co d on the filled side and 82% Co d on the empty one. Most estimates of the gap, from different parts of the samples, lie between 2.5 and 3.0 eV.", "Co's d shell holds 7.03 electrons with its share of the bonds (7.85 in the bands), and that number fluctuates by ±0.27. Electrons in each orbital, lowest level first (x lies along a, and z at right angles to a and b): t₂g (dz²) 1.27; t₂g 1.19 × 2; eg 1.69 × 2.", "Co's moment is 2.95 μB at any instant, as a root mean square along one axis, and 2.94 μB of that lasts rather than being screened. Its d states peak at about −6.1, −2.0 and +2.6 eV from the middle of the gap. Peaks that lie over 1 eV away are rough, and may merge. A broad band may give none, though it holds many states. The gap is found from a self-energy that is continued from imaginary frequencies, so gaps that differ by under about 0.4 eV may differ only by noise."]}, "run_times": {"this_calculation": ["Quantum ESPRESSO, DFPT@PBEsol linear-response Hubbard U with its ground state (3 atoms, 1 perturbed atom, coarse k- and q-meshes): 25 s on 16 vCPUs (AMD EPYC)."]}}